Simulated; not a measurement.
{"formula": "Na3CuO2", "space_group": "Ibam", "property": "Bader charges", "method": {"name": "r²SCAN, with Bader's analysis of the density", "program": "our DFT code", "known_error": "In our tests on over 100 crystals, our DFT code's and VASP's mean charges of an element differed by 0.01 e in the median, and by about 0.3 e at most, in perchlorates, where our DFT code's match a calculation with all the electrons."}, "notes": ["A Bader charge is not an oxidation state: in a salt it's usually smaller, and in an alloy it also counts how the atoms share the space.", "Our own script averages the atoms' charges, and gives any maximum of the density on a bond between two like atoms of a non-metal or metalloid to those atoms.", "The remaining notes are on the crystal's structure and ground state.", "r²SCAN binds monovalent Cu in oxides too weakly against divalent Cu and the metal, by about 0.1 eV for each Cu atom in our test against measurement. So it makes Cu₂O unstable against CuO and Cu, though the real one is stable.", "r²SCAN puts Cu's and Ag's filled d levels too high, so such a compound's gap is typically 0.8 to 1.5 eV too narrow, and can close."], "values": {"mean_charges_e": {"Na": 0.83, "Cu": 0.36, "O": -1.43}, "mean_basin_volumes_Å3": {"Na": 8.5, "Cu": 19.1, "O": 18.0}}, "structure": {"cell": {"a": 5.251, "b": 10.404, "c": 5.902}, "sites": [["Na", "4a", 0, 0, 0.25], ["Na", "8g", 0, 0.2618, 0.25], ["Cu", "4d", 0.5, 0, 0], ["O", "8j", 0.2482, 0.1257, 0]], "relaxed_in": "r²SCAN", "starting_structure": "a calculated one from the Open Quantum Materials Database"}, "ground_state": {"method": "r²SCAN", "program": "our DFT code", "energy_above_hull_meV_per_atom": 7, "magnetic_order": "none"}, "notes_on_the_results": {"notes": ["The remaining notes are on the crystal's structure and ground state.", "The crystal lies 7 meV per atom above another structure of this formula, one from the Materials Project in space group P4_2/mnm."]}, "run_times": {"this_property": ["Our DFT code, r²SCAN single point with Bader charges (12 atoms, 240 k-points): 25 s on 4 vCPUs (Intel Xeon)."]}}